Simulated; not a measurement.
{"formula": "SrPdUO6", "space_group": "P-31c", "property": "effective masses", "method": {"name": "r²SCAN without spin–orbit coupling or phonons, as the bare bands' conductivity masses, averaged over each edge's carriers at 300 K", "program": "The DFT code and BoltzTraP2 26.3.1"}, "notes": ["A carrier's mass is the harmonic mean over directions.", "The distance to the next band is the least at one k-point, among the states within 0.1 eV of the edge.", "In reality an actinide's 5f bands are much changed by spin–orbit coupling and by correlation, which are left out, so the figures for any edge that is made of them are only a rough guide.", "The remaining notes are on the crystal's structure and ground state.", "Where empty 5f levels set the gap, that in r²SCAN can be far narrower than a hybrid functional's, and we haven't tested it against measurement.", "With spin–orbit coupling a gap in r²SCAN is usually too narrow, so it needn't be nearer the real one than the gap without."], "caution": "Some of these results are doubtful; see the notes after them.", "values": {"electron_mass_mₑ": 7.7, "electron_masses_by_direction_mₑ": {"in the ab plane": 6.1, "along c": 16}, "electron_density_of_states_mass_mₑ": 18, "effective_density_of_conduction_states_at_300_K_per_cm3": 1.9e+21, "conduction_bottom_at": "Γ", "distance_to_the_next_conduction_band_eV": 0.0, "hole_mass_mₑ": 2.1, "hole_masses_by_direction_mₑ": {"in the ab plane": 2.1, "along c": 2.1}, "hole_density_of_states_mass_mₑ": 3.3, "effective_density_of_valence_states_at_300_K_per_cm3": 1.5e+20, "valence_top_at": "Γ", "distance_to_the_next_valence_band_eV": 0.0}, "structure": {"cell": {"a": 5.368, "c": 10.881}, "sites": [["Sr", "2b", 0, 0, 0], ["Pd", "2c", "1/3", "2/3", 0.25], ["U", "2d", "2/3", "1/3", 0.25], ["O", "12i", 0.0105, 0.3682, 0.1472]], "relaxed_in": "r²SCAN", "starting_structure": "a calculated one from the Alexandria database"}, "ground_state": {"method": "r²SCAN", "program": "dft", "energy_above_hull_meV_per_atom": 60, "magnetic_order": "none"}, "notes_on_the_results": {"notes": ["Two bands meet at the conduction bottom, to within 5 meV.", "Two bands meet at the valence top, to within 5 meV."], "on_the_method": {"known_error": "We have no test on bands as narrow as its electrons', whose masses depend strongly on the functional, and whose real carriers often hop as small polarons."}}, "run_times": {"this_property": ["r²SCAN single point with band energies (18 atoms, 48 k-points, bands at 35 k-points): 26 s on 4 vCPUs (Intel Xeon).", "r²SCAN single point with band energies, 4 runs (18 atoms, 48 k-points): from 18 s (bands at 110 k-points) to 40 s (bands at 320 k-points) on 16 vCPUs, summing to 1.7 min.", "BoltzTraP2, band interpolation and Boltzmann transport (18 atoms, 10 bands, 294 irreducible k-points): 6 s on 4 vCPUs (Intel Xeon).", "Together these used 29 vCPU-minutes."]}}